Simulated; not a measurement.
{"formula": "Sb2O3", "space_group": "Pccn", "property": "point defect", "of": {"defect": "Sn on Sb's site"}, "method": {"name": "DD-RSH-CAM supercell at one k-point, with the atoms held where r²SCAN left them after a search in PBEsol, and corrected for its size", "program": "VASP 6.6.1, with our DFT code for the band gap and the permittivities, and pydefect 0.10.1 for the correction", "known_error": "Seventeen donors' levels were 0.19 eV from measured ones on average, but the six deeper than 0.1 eV were 0.4 off and the worst 1.7."}, "notes": ["VASP then ran DD-RSH-CAM on four of the defect's structures and on the perfect cell, with the atoms held. Those are the states that were stable in r²SCAN or might become so, and the hybrid hasn't tested any other charge. The valence-band top is the perfect cell's highest level, moved by r²SCAN's step from its k-point to the true top, and the gap of 3.9 eV is DD-RSH-CAM's by our DFT code. These values leave out spin–orbit coupling, which hardly changes the ground state's gap. DD-RSH-CAM's share of exact exchange falls from 100% at short range to 21% at long range, which is the inverse of the crystal's electronic permittivity, and is half way between at 0.4 Å.", "Only the nearest neighbours are listed, so longer bonds may be left out.", "In our tests on nine oxides of Zn, Cd or main-group metals, DD-RSH-CAM's gap was always wider than the measured one, by 0.7 eV on average. So this gap may be too wide, and levels may lie nearer one edge or both than is given.", "The remaining notes are on the crystal's structure and ground state.", "The gap in r²SCAN is typically 20 to 30% too narrow, by our tests."], "caution": "Some of these results are doubtful; see the notes after them.", "structure": {"cell": {"a": 5.029, "b": 12.519, "c": 5.438}, "sites": [["Sb", "8e", 0.0465, 0.1274, 0.1786], ["O", "4c", 0.25, 0.25, 0.0247], ["O", "8e", 0.152, 0.0592, 0.8567]], "relaxed_in": "r²SCAN", "starting_structure": "a measured one from the Crystallography Open Database"}, "values": {"host_band_gap_eV": 3.85, "stable_charges": [1, 0, -1], "transition_levels": [{"charges": "+1/0", "above_valence_band_eV": 0.96, "below_conduction_band_eV": 2.89}, {"charges": "0/-1", "above_valence_band_eV": 1.24, "below_conduction_band_eV": 2.61}]}, "ground_state": {"method": "r²SCAN", "program": "our DFT code", "energy_above_hull_meV_per_atom": 0, "magnetic_order": "none"}, "notes_on_the_results": {"notes": ["Charges from +1 to −1 were calculated, in a supercell of 80 atoms whose images lie 10.9 Å apart. There, at one mean-value k-point, away from Γ, VASP relaxed eight defect structures with PBEsol, and then, with r²SCAN, the best at each charge that the defect held. A relaxation stops, often at its first step in the second functional, once it is predicted to gain under 4 meV more in the first or 8 meV in the second, and that gain is counted. One that runs out of steps may have up to 50 meV left. The size correction (after Kumagai and Oba) uses a static permittivity taken as 13 to over 200 by axis. In our DFT code's perturbation theory with r²SCAN a polar vibration is too near zero in frequency to fix the permittivity, and that vibration is taken as real and very soft.", "As the Fermi level rises through the gap, the defect's charge goes from +1 to 0, then −1. (+1/0) lies 0.96 eV above the valence-band top and 2.89 eV below the conduction-band bottom. (0/−1) lies 1.24 eV above the valence-band top and 2.61 eV below the conduction-band bottom.", "Counting from the valence-band top, the study from r²SCAN's energies, in HSE06's gap of 3.2 eV, has (+1/0) unsettled at 0.63 eV; (0/−1) at 0.99 eV. That puts (0/−1) 2.20 eV below HSE06's conduction-band bottom. That study's energy at a charge of 0 isn't plain r²SCAN's, whose self-interaction tends to spread a carrier. The trapped hole's energy is taken from its orbital, as calculated in the same structure without that carrier.", "At a charge of −1, it has 4 O at 2.14 to 2.48 Å, where Sb had 4 O at 1.99 to 2.55 Å. At a charge of 0, with one unpaired electron and 48% of the atoms' spin on one Sn, it has 4 O at 2.03 to 2.37 Å, where Sb had 4 O at 1.99 to 2.55 Å. At a charge of +1, it has 5 O at 1.98 to 2.19 Å, where Sb had 3 O at 1.99 to 2.03 Å, and lies 0.3 Å off the site, and one O atom has moved 0.8 Å towards the defect's site.", "At a charge of 0, DD-RSH-CAM leaves a force of 1.1 eV/Å, net of any in the perfect cell, on an atom, so that state might gain up to some tenths of an eV by relaxing. With self-interaction taken out, the study in r²SCAN traps a hole 0.99 eV from the valence-band top, at a charge of 0. Methods can differ by half an eV or more on such a carrier, even on one structure.", "Another form of this crystal is 2 meV per atom lower, so this one may be unstable to a distortion that this supercell can't hold."]}, "run_times": {"this_property": ["Our DFT code, r²SCAN DFPT permittivity and Born charges with their ground state (20 atoms, 48 k-points, further k-points of its own for the field's response): 29 s on 16 vCPUs (AMD EPYC).", "Our DFT code, RPA@r²SCAN dielectric matrix at one q-point with its ground state (20 atoms, 4 k-points, 1,428 empty bands, 150 eV screening cutoff): 82 s on 16 vCPUs (AMD EPYC).", "Our DFT code, DD-RSH-CAM single point (20 atoms, 36 k-points): 1.9 min on 16 vCPUs (AMD EPYC).", "Our DFT code, r²SCAN single point, 2 runs (20 atoms): 15 s (36 k-points) and 28 s (120 k-points) on 4 vCPUs (AMD EPYC).", "Our DFT code, HSE06 single point (20 atoms, 36 k-points): 77 s on 16 vCPUs (AMD EPYC).", "Our DFT code, r²SCAN single point with band energies (20 atoms, 64 k-points, bands at 4 k-points): 23 s on 4 vCPUs (AMD EPYC).", "Our DFT code, r²SCAN DFPT Γ-point phonons, permittivity and Born charges with their ground state (20 atoms, 48 k-points, further k-points of its own for the field's response): 67 s on 16 vCPUs (AMD EPYC).", "Our DFT code, r²SCAN DFPT Γ-point phonons with their ground state (20 atoms, 160 k-points): 1.9 min on 16 vCPUs (AMD EPYC).", "pydefect, finite-size charge corrections, 16 runs: 2 to 4 s each on 4 vCPUs, summing to 47 s.", "Its runs, timed or not, include those on the perfect crystal, and the semilocal search for the defect's structures."]}}